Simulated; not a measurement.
{"formula": "PdSeS", "space_group": "P2_12_12_1", "property": "band gap", "method": {"name": "HSE06, without phonons or spin–orbit coupling, but for the values that name the coupling", "program": "dft", "known_error": "In our tests on nine compounds of Pd, Pt or Ir without moments, none an oxide, fluoride or chloride, HSE06 missed the measured gap by 0.3 eV on average, either way."}, "notes": ["HSE06's band edges were sought on its k-mesh, at points where the ground state's bands lie at or near their edges, and where its own levels pointed to a narrower gap. So a place that symmetry doesn't fix is usually taken from those bands, and is only rough.", "Coordinates of k are in the reciprocal axes of the conventional cell."], "structure": {"cell": {"a": 5.621, "b": 5.73, "c": 7.647}, "sites": [["Pd", "4a", 0.0207, 0.0075, 0.4997], ["Se", "4a", 0.1239, 0.6139, 0.4061], ["S", "4a", 0.0933, 0.8838, 0.9177]], "relaxed_in": "r²SCAN+rVV10", "starting_structure": "a calculated one from the Materials Project"}, "values": {"band_gap_eV": 0.81, "gap_type": "indirect", "valence_top_at": "Γ", "conduction_bottom_at": "near k = (0.38, 0.44, 0)", "least_direct_gap_eV": 1.54, "least_direct_gap_at": "near k = (0.25, 0, 0)", "band_gap_with_spin_orbit_eV": 0.81}, "measured": ["Measured on PdSeS (alloy, Pbca): band gap 0.65 eV.", "Measured on PdSSe (PdS2 type): band gap 0.65 eV."], "ground_state": {"method": "r²SCAN+rVV10", "program": "dft", "energy_above_hull_meV_per_atom": 14, "band_gap_eV": 0.12, "magnetic_order": "none"}, "notes_on_the_results": {"notes": ["Spin–orbit coupling doesn't change the gap in r²SCAN on this structure, and so is taken not to change HSE06's."]}, "run_times": {"this_property": ["HSE06 single point with band energies (12 atoms, 64 k-points, bands at 4 k-points): 52 s on 16 vCPUs (AMD EPYC).", "HSE06 single point (12 atoms, 64 k-points): 88 s on 16 vCPUs (AMD EPYC).", "r²SCAN single point, 2 runs (12 atoms): 15 s (36 k-points) and 26 s (150 k-points) on 4 vCPUs (AMD EPYC).", "r²SCAN single point with band energies (12 atoms, 96 k-points, bands at 117 k-points): 22 s on 16 vCPUs (AMD EPYC).", "r²SCAN single point with band energies (12 atoms, 96 k-points, bands at 22 k-points): 27 s on 4 vCPUs (AMD EPYC).", "r²SCAN+SOC single point with band energies (12 atoms, 72 k-points, with a search for the band edges over many further k-points): 55 s on 16 vCPUs (AMD EPYC).", "Together these used 62 vCPU-minutes.", "Of these, the runs added for a study of the band edges with spin–orbit coupling (methods run: r²SCAN, r²SCAN+SOC) used 25 vCPU-minutes.", "A calculation may also rest on runs that weren't added for it."]}}